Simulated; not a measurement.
{"formula": "CaSn5", "space_group": "Immm", "property": "Mössbauer parameters", "of": {"nucleus": "119Sn"}, "method": {"name": "r²SCAN", "program": "dft", "known_error": "In our tests its isomer shifts missed 27 measured ones by 0.12 mm/s on average, and its splittings were typically a quarter off, and too large for tin(II)."}, "notes": ["The parameters are for atoms at rest. Velocities are for the γ ray of 23.87 keV. The splitting has the sign of eQVzz, for the excited level's tabulated quadrupole moment Q of −132 mb (Stone, IAEA, INDC(NDS)-0833, 2021). A site's number counts its element's sites in the structure's order.", "The isomer shift is against CaSnO₃ or SnO₂, from the density at the nucleus by a straight line that is fitted to the measured shifts of 27 sites. How well it ranks similar crystals hasn't been tested.", "Spin–orbit coupling is left out, which can move the gradients at and beside Sn. In our tests it moved some heavy elements' by next to nothing, and Bi's in Bi₂Se₃ by over half.", "The remaining notes are on the crystal's structure and ground state.", "r²SCAN puts grey tin, the reference for Sn, about 0.1 eV per atom too far below white tin, the metal (against the real difference in Mehl et al., arXiv:2010.07168). So a metal's formation energy can be about 0.1 eV too high for each Sn atom, as our fit to measured intermetallics also finds, with a wide scatter. That changes its energy above the hull only where elemental Sn is a competing phase."], "structure": {"cell": {"a": 4.472, "b": 6.825, "c": 11.052}, "sites": [["Ca", "2a", 0, 0, 0], ["Sn", "2d", 0.5, 0, 0.5], ["Sn", "8l", 0, 0.219, 0.3387]], "relaxed_in": "r²SCAN", "starting_structure": "a calculated one from the Alexandria database"}, "values": {"sites": {"Sn1": {"isomer_shift_mm_per_s": 2.71, "quadrupole_splitting_mm_per_s": 1.22, "Vzz_1e21_V_per_m2": -14.5, "asymmetry": 0.31, "Vzz_axis": "along b (towards a neighbouring Ca)"}, "Sn2": {"isomer_shift_mm_per_s": 2.44, "quadrupole_splitting_mm_per_s": -0.69, "Vzz_1e21_V_per_m2": 8.15, "asymmetry": 0.33, "Vzz_axis": "at 70° to its shortest bond (to Sn)"}}, "mean_isomer_shift_mm_per_s": 2.49}, "ground_state": {"method": "r²SCAN", "program": "dft", "energy_above_hull_meV_per_atom": 98, "magnetic_order": "none"}, "notes_on_the_results": {"notes": ["By Löwdin's projections, Sn1's valence shell holds 1.60 s and 2.38 p electrons, of which the p orbital along the axis of Vzz holds 0.94 electrons, and the two across it 0.72 each on average; Sn2's valence shell holds 1.53 s and 2.59 p electrons, of which the p orbital along the axis of Vzz holds 0.78 electrons, and the two across it 0.90 each on average. These counts move charge from anions to cations, so they compare only between sites with like neighbours, and to about 0.03 electron. In our tests such counts followed large changes of a gradient, but not always those of about 10%. In a few test crystals an s electron was worth about +3.6 mm/s of shift, and a p electron −0.4."]}, "run_times": {"this_property": ["r²SCAN single point with electric field gradients (6 atoms, 2,304 k-points): 7 s on 16 vCPUs (AMD EPYC).", "r²SCAN single point with electric field gradients (6 atoms, 1,080 k-points): 34 s on 4 vCPUs (Intel Xeon).", "r²SCAN single point (6 atoms, 576 k-points): 14 s on 4 vCPUs (AMD EPYC).", "Together these used 5.1 vCPU-minutes."]}}